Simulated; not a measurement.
{"formula": "Y2ZrNbN4", "space_group": "P2/m", "property": "Bader charges", "method": {"name": "r²SCAN, with Bader's analysis of the density", "program": "our DFT code", "known_error": "In our tests on over 100 crystals, our DFT code's and VASP's mean charges of an element differed by 0.01 e in the median, and by about 0.3 e at most, in perchlorates, where our DFT code's match a calculation with all the electrons."}, "notes": ["A Bader charge is not an oxidation state: in a salt it's usually smaller, and in an alloy it also counts how the atoms share the space.", "Our own script averages the atoms' charges, and gives any maximum of the density on a bond between two like atoms of a non-metal or metalloid to those atoms.", "Electrons between the atoms, as in an electride, count as an atom's unless the density has a maximum there."], "values": {"mean_charges_e": {"Y": 1.82, "Zr": 2.11, "Nb": 1.9, "N": -1.91}, "mean_basin_volumes_Å3": {"Y": 12.6, "Zr": 11.3, "Nb": 12.1, "N": 13.3}}, "structure": {"cell": {"a": 5.688, "b": 3.283, "c": 5.761, "beta": 109.22}, "sites": [["Y", "1a", 0, 0, 0], ["Y", "1e", 0.5, 0.5, 0], ["Zr", "1f", 0, 0.5, 0.5], ["Nb", "1g", 0.5, 0, 0.5], ["N", "2m", 0.2452, 0, 0.7297], ["N", "2n", 0.2594, 0.5, 0.2712]], "relaxed_in": "r²SCAN", "starting_structure": "a calculated one from the Alexandria database"}, "ground_state": {"method": "r²SCAN", "program": "our DFT code", "energy_above_hull_meV_per_atom": 59, "magnetic_order": "none"}, "run_times": {"this_property": ["Our DFT code, r²SCAN single point with Bader charges (8 atoms, 864 k-points): 13 s on 16 vCPUs (Intel Xeon)."]}}